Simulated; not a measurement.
{"formula": "Cs2FeCuH6", "space_group": "P-3m1", "property": "band gap", "method": {"name": "HSE06, without phonons or spin–orbit coupling", "program": "dft", "known_error": "In our tests on 44 magnetic insulators of 3d metals, HSE06 missed the measured gap, mostly an edge of absorption, by 0.7 eV on average, and was usually too wide."}, "notes": ["Whether the gap is direct is judged in the zone of the magnetic cell, which is twice as large as the crystal's primitive cell and folds its bands.", "HSE06 can open a false gap in a magnetic chalcogenide, pnictide or intermetallic compound of V, Cr, Fe, Co or Ni that is really a metal, or make a real gap far too wide: in one of our tests three times the measured one.", "Excitations within a partly filled d shell can absorb light far below this gap.", "The remaining notes are on the crystal's structure and ground state.", "r²SCAN can choose the wrong magnetic order, or give one to a crystal that really has none.", "r²SCAN puts the magnetic metals Cr, Fe and Co too low in energy beside many of their compounds, so this crystal's energy above the hull may be too high."], "caution": "The crystal's structure or ground state is in some doubt; see the notes after the results.", "structure": {"cell": {"a": 6.203, "c": 4.741}, "sites": [["Cs", "2d", "1/3", "2/3", 0.2741], ["Fe", "1a", 0, 0, 0], ["Cu", "1b", 0, 0, 0.5], ["H", "6i", 0.1182, 0.8818, 0.7859]], "relaxed_in": "r²SCAN", "starting_structure": "a calculated one, made by putting other elements into a structure from the Materials Project or the Crystallography Open Database and relaxing it with the learned potential PET-OMat"}, "values": {"band_gap_eV": 2.57, "gap_type": "indirect", "least_direct_gap_eV": 2.6}, "ground_state": {"method": "r²SCAN", "program": "dft", "energy_above_hull_meV_per_atom": 15, "band_gap_eV": 0.93, "magnetic_order": "antiferromagnetic"}, "notes_on_the_results": {"notes": ["The remaining notes are on the crystal's structure and ground state.", "In its magnetic order, a distortion strains the crystal by up to 0.4% and shifts atoms by up to 0.04 Å, which is averaged out in the structure that is given."]}, "run_times": {"this_property": ["HSE06 single point with band energies (20 atoms, 30 k-points, bands at 6 k-points, spin-polarised): 46 s on 16 vCPUs (AMD EPYC)."]}}